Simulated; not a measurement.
{"compound": "W(C7H7O2)(allyl)(CO)2", "formula": "C12H12O4W", "g_per_mol": 404.1, "ligands_with_charges_guessed_from_their_bond_lengths": {"C7H7O2": "COC([O-])=C1C=CC=C1, bound by 5 C in the start", "allyl": "C=C[CH2-], bound by 3 C in the start", "CO": "[C-]#[O+], bound by 1 C in the start"}, "crystal": "This packing is hypothetical. The start is the measured structure of Mo(C7H7O2)(allyl)(CO)2 (at 293 K, Honzíček et al., 2009, doi:10.1021/om9001022; COD 4069245), with its Mo replaced by W. A real crystal of the compound, if there is one, may pack or join in another way, which would probably make it less volatile. As it's used here, it's in C2/c and is made of molecules, with 4 C12H12O4W in a primitive cell.", "method": "Plane-wave PAW DFT in VASP 6.6.1, at 520 eV, without spin–orbit coupling. rev-vdW-DF2 relaxed the crystal, with its cell and in its starting symmetry unless a mode at Γ proved clearly unstable, and the free molecule. r²SCAN-D4, r²SCAN+rVV10 and, in all but the dearest crystals, PBE0-D4 are single points on those structures. The compound is taken to stay this crystal and to evaporate whole: melting, other crystal forms, the loss of a ligand and decomposition weren't calculated, so a value doesn't show that it can be sublimed. Each molecule is in a cube that keeps it over 9 Å from its images, with a dipole correction. The crystal's k-mesh is 2×2×2 for its energies, in a primitive cell of 10.4×10.4×13.0 Å, and repeats over at least 10.5 Å for its relaxation. PBE0's exact exchange is cut off at 7 Å in both phases. No larger or smaller molecule was tried in the vapour. Its vibrations weren't calculated, so it has no vapour pressure, and the crystal's stability is untested.", "known_errors": ["In a check against measurements, rev-vdW-DF2 met our marks for enthalpies and temperatures, but missed our mark for changes between like compounds. They're mostly halides, carbonyls, cyclopentadienyls and β-diketonates, with no amide or alkoxide. Some vibrations, single points and gases' shapes were redone after its first scores.", "On 69 measured crystals the enthalpy's mean error was 13% in rev-vdW-DF2, 13% in r²SCAN-D4, 19% in r²SCAN+rVV10 and 11% in PBE0-D4, with biases of +8%, +3%, +17% and +3%. Part of that is the measurements', as two of one compound differ by 13% on average, in the 39 that have several. In rev-vdW-DF2 the change between 92 like pairs was off by 14 kJ/mol (81% of its mean size), with the right sign in 40 of the 53 changes of 10 kJ/mol or more.", "On 29, the kelvins at which a measured pressure is reached were off by 8%, 12%, 8% and 12%, in that order of methods, and the pressures by a mean 1.0, 1.6, 1.0 and 1.7 powers of ten. For the 16 metal-organics, hypothetical packings included, log10 of the calculated pressure over the measured one averaged +1.2, +1.9, +0.1 and +2.4, and 9 M(acac)3's entropies of sublimation were 12 to 20% too high, which r²SCAN+rVV10's high enthalpies offset.", "Hypothetical packings were off by 24% in 25 enthalpies and 15% in 6 temperatures, in rev-vdW-DF2. The worst temperature, ZrBr4's, was off by -44%.", "A second DFT program, our DFT code, repeated 44 early crystals' static energies on the same structures. It differed by a mean 1.5% in r²SCAN+rVV10, but was always lower in rev-vdW-DF2: by 4 to 7% for compounds with carbon, and by up to 18% for halides.", "In small crystals, 680 eV (six tested) or finer grids (five) moved the static energies by 0.6% at most. Another 3 Å on the least vacuum and the mesh's least repeat (eleven) moved them by up to 0.3%, or 2% in SbI3. A larger cell for the vibrations moved six crystals' entropies by up to 1.6%, and their lowest optical modes by up to 7%, but in 39 whose first cell had forces of over 0.04 eV/Å it moved the entropy by up to 6%, and in 17 of those a low mode by 10 to 58%. ", "For a random 30 early molecules of over 35 atoms, a longer search of the gas's shapes, from another seed, gained at most 0.6 kJ/mol (0.3% of the static energy). "], "spin": {"net_unpaired_electrons": "0", "about": "No other spin of the crystal's own molecule was calculated."}, "sublimation": [{"change": "W(C7H7O2)(allyl)(CO)2, crystal → W(C7H7O2)(allyl)(CO)2, gas", "static_energy_kJ_per_mol": {"rev-vdW-DF2": 124.2, "r²SCAN-D4": 116.4, "r²SCAN+rVV10": 131.9, "PBE0-D4": 114.3, "range": "17.6 kJ/mol, 14% of their mean size"}, "enthalpy_at_298_K_kJ_per_mol_guessed_as_2RT_less": {"rev-vdW-DF2": 119.2, "r²SCAN-D4": 111.4, "r²SCAN+rVV10": 126.9, "PBE0-D4": 109.4, "range": "17.5 kJ/mol, 15% of their mean size"}}], "parts_of_the_first_static_energy_kJ_per_mol": {"parting_the_rigid_molecules_in_rev-vdW-DF2": 135.1, "their_relaxing_in_the_gas_in_rev-vdW-DF2": -10.9, "the_D4_term_of_r²SCAN-D4": 60.2, "the_D4_term_of_PBE0-D4": 102.3}, "in_rev-vdW-DF2": {"mean_bonds_Å": {"relaxed_crystal": {"W–C": 2.26}, "gas": {"W–C": 2.261}}, "crystal": {"density_g_per_cm3": 2.28, "short_contacts_between_molecules_Å": {"C···C": 3.28, "C···H": 2.72, "O···C": 3.04}, "space_group": "C2/c", "hall_symbol": "-C 2yc", "cell_Å_and_degrees": [16.899, 12.088, 13.766, 90.0, 123.142, 90.0], "fractional_sites": "W 0.6626 0.6573 0.6466; O 0.5354 0.6600 0.3757; O 0.2296 0.3737 0.5886; O 0.9057 0.2932 0.5139; O 0.0156 0.4133 0.6474; C 0.5850 0.6565 0.4777; C 0.2047 0.2916 0.6114; C 0.9833 0.3108 0.6031; C 0.9489 0.5023 0.5869; C 0.7133 0.5007 0.5958; C 0.8248 0.6454 0.7214; C 0.7829 0.5400 0.7088; C 0.1120 0.0520 0.7526; C 0.1784 0.1328 0.8302; C 0.5339 0.6077 0.6581; C 0.1417 0.2396 0.7847; C 0.0512 0.2248 0.6773; H 0.4258 0.0041 0.4952; H 0.8872 0.4912 0.5929; H 0.9868 0.5785 0.6313; H 0.7197 0.5204 0.5230; H 0.6769 0.4230 0.5884; H 0.8702 0.6799 0.8086; H 0.8402 0.6731 0.6577; H 0.7954 0.4960 0.7854; H 0.1199 0.9626 0.7634; H 0.2470 0.1169 0.9093; H 0.4705 0.5700 0.5857; H 0.1743 0.3184 0.8248"}, "gas": {"W(C7H7O2)(allyl)(CO)2": {"search": "The learned potential OrbMol-v2 relaxed 48 shaken starts, with any groups turned, and no other isomer tried. DFT relaxed the shape that it has in the crystal's start, and the potential's lowest. The second ended lower, by 4.8 kJ/mol. One ring was then turned halfway to its next atom and it was relaxed again, which gained under 0.3 kJ/mol, if anything.", "ligand_atoms_at_bonding_distance": "W has 10 C", "dipole_D": 4.06, "structure_Å": "W 0.434 -0.143 0.352; O 0.670 2.469 2.058; O 2.743 -1.031 2.258; O -1.747 -0.130 -3.028; O -2.822 1.279 -1.595; C 0.598 1.490 1.411; C 1.887 -0.676 1.533; C -2.072 0.186 -1.890; C -3.213 2.076 -2.738; C 1.132 1.577 -1.061; C 2.273 -0.583 -1.014; C 1.333 0.287 -1.631; C -0.711 -2.179 0.645; C -1.294 -1.187 1.508; C -0.955 -1.788 -0.697; C -1.896 -0.189 0.687; C -1.688 -0.558 -0.679; H -2.324 2.440 -3.270; H -3.824 1.476 -3.427; H -3.792 2.908 -2.326; H 1.983 2.119 -0.643; H 0.342 2.210 -1.471; H 2.354 -1.610 -1.378; H 3.191 -0.173 -0.589; H 0.676 -0.070 -2.431; H -0.199 -3.082 0.965; H -1.305 -1.214 2.595; H -0.644 -2.310 -1.600; H -2.428 0.696 1.024"}}}, "run_times": ["r²SCAN single point on a molecule, to choose its spin, in VASP (29 atoms): 50 s on 16 vCPUs (AMD EPYC).", "rev-vdW-DF2 relaxation of a crystal and its cell in VASP (116 atoms): 2,793 s on 16 vCPUs (AMD EPYC).", "single points on a crystal, up to r²SCAN+rVV10, in VASP (116 atoms): 1,201 s on 16 vCPUs (AMD EPYC).", "single points on a crystal, up to PBE0, in VASP (116 atoms): 5,923 s on 32 vCPUs (AMD EPYC).", "rev-vdW-DF2 single point on a molecule in its crystal's shape, in VASP (29 atoms): 93 s on 16 vCPUs (AMD EPYC).", "a search of a molecule's shapes, with the learned potential OrbMol-v2 (29 atoms): 165 s on 8 vCPUs (Intel Xeon).", "rev-vdW-DF2 relaxation of a molecule in VASP, 3 runs (29 atoms): 1,375 to 1,753 s each on 16 vCPUs (AMD EPYC).", "single points on a molecule, up to r²SCAN+rVV10, in VASP (29 atoms): 325 s on 16 vCPUs (AMD EPYC).", "single points on a molecule, up to PBE0, in VASP (29 atoms): 303 s on 16 vCPUs (AMD EPYC)."]}